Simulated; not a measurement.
{"formula": "SrMg2Pt", "space_group": "Cmcm", "property": "surface energy and work function", "of": {"face": "(0 1 0)", "termination": "Sr, with 2 Mg at 1.34 Å beneath it as cut"}, "method": {"name": "r²SCAN on a slab", "program": "dft", "known_error": "In our r²SCAN tests, work functions were 0.2 eV too low on average and up to 0.7 (37 faces of 16 crystals), and five elements' mean surface energies within 21% of measurement; compounds' are untested."}, "notes": ["The surface stress is rough: in our test on one face of a metal, it went from 0.8 to 1.9 N/m with the mesh and the thickness.", "The cut breaks 22.7 Sr–Mg (3.65 Å) and 5.7 Sr–Pt (3.19 Å) bonds per nm², for the two new faces together.", "The slab is bare and stoichiometric. A learned potential (PET-OMat) chose its cut and starting positions, from which r²SCAN relaxed it. A reconstruction may have been missed, and no other thickness was tried.", "The values leave out spin–orbit coupling."], "structure": {"cell": {"a": 4.338, "b": 11.295, "c": 8.131}, "sites": [["Sr", "4c", 0, 0.0515, 0.25], ["Mg", "8f", 0, 0.3297, 0.0617], ["Pt", "4c", 0, 0.7691, 0.25]], "relaxed_in": "r²SCAN", "starting_structure": "a calculated one from the Materials Cloud three-dimensional crystals database, as copied in the data set Massive Atomic Diversity", "slab": {"atoms": 24, "thickness_A": 16.9, "surface_cell": {"a": 4.34, "b": 8.13, "gamma": 90.0}}}, "values": {"surface_energy_J_per_m2": 0.6, "work_function_eV": 2.44, "tensile_surface_stress_averaged_over_directions_N_per_m": 0.6, "outer_atoms_move_out_from_slab_middle_A": {"Sr": -0.1}}, "ground_state": {"method": "r²SCAN", "program": "dft", "energy_above_hull_meV_per_atom": 0, "magnetic_order": "none"}, "run_times": {"this_property": ["The learned potential PET-OMat, first guess at the structure, which DFT may not use (8 atoms): 14 s on 4 vCPUs (Intel Xeon).", "The learned potential PET-OMat, screening and relaxations of candidate slabs, 3 runs (at most 112 atoms): from 30 s (1 face) to 2.6 min (13 faces) on 16 vCPUs (AMD EPYC), summing to 3.7 min.", "r²SCAN relaxation in a fixed cell, 3 runs (cell with vacuum, 4 steps): from 26 s (16 atoms, 81 k-points) to 54 s (40 atoms, 20 k-points) on 16 vCPUs (AMD EPYC), summing to 1.8 min.", "r²SCAN single point, 6 runs: from 8 s (8 atoms, 1,050 k-points) to 38 s (40 atoms, 35 k-points, cell with vacuum) on 16 vCPUs (AMD EPYC), summing to 2.3 min.", "Together these used 2.1 vCPU-hours.", "These runs were for 3 cuts of its faces together."]}}